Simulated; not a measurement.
{"formula": "PbO2", "space_group": "Pa-3", "property": "electron–phonon coupling and superconductivity", "method": {"name": "An attempt at harmonic phonons and their coupling to the electrons by linear response in r²SCAN, without spin–orbit coupling, and then at the isotropic Eliashberg equations, with an assumed μ* of 0.13, the conventional value (arXiv:cond-mat/9604124), which we take at the phonons' root mean square energy", "program": "dft"}, "notes": ["The DFT code relaxed the crystal again in r²SCAN, where its volume is the same. Linear response gave its harmonic phonons and their coupling to the electrons, on a mesh that stands for a supercell 16 Å wide. The electrons' smearing of 0.4 eV, with which the phonons were calculated, can hide a weak charge-density wave. For the sums over the Fermi surface, the phonons and their coupling were interpolated onto a much denser mesh.", "Spin–orbit coupling is left out, which may matter with Pb."], "caution": "Some of these results are doubtful; see the notes after them.", "structure": {"cell": {"a": 5.367}, "sites": [["Pb", "4a", 0, 0, 0], ["O", "8c", 0.3369, 0.3369, 0.3369]], "relaxed_in": "r²SCAN", "starting_structure": "a calculated one from the Materials Cloud three-dimensional crystals database, as copied in the data set Massive Atomic Diversity"}, "values": {"electron_phonon_coupling_lambda": null, "superconducting_temperature_K": null}, "ground_state": {"method": "r²SCAN", "program": "dft", "energy_above_hull_meV_per_atom": 35, "magnetic_order": "none"}, "notes_on_the_results": {"notes": ["No value is given. It is a semimetal or a poor metal, with a plasma energy of 0.4 eV in r²SCAN, whose few carriers depend too much on the functional and the mesh.", "The run's numbers follow all the same. They may be far off.", "Coupling: λ = 0.05, with 0.05 states per eV per atom at r²SCAN's Fermi level. The phonons that couple have a logarithmic mean of 17.7 meV and a root mean square of 29.7 meV, so λ⟨ω²⟩ = 45 meV². That product goes inversely as the mass of the atoms that move, so it weighs light atoms most, and compares the strength of scattering only between crystals of like masses. The highest phonon is 69.9 meV.", "Phonons under 18.6 meV give half of λ. By wavevector, the 8% of the zone that couples most strongly gives half. The three lowest of the 36 branches give 14%. By the atoms that move, Pb gives 0.03 and O gives 0.02.", "Transition: the isotropic Eliashberg equations give none down to 0.1 K with an assumed repulsion of μ* = 0.13, or even 0.10.", "The coupling makes the electrons 1 + λ = 1.05 times as heavy, and with that their heat capacity over the temperature is γ = 0.33 mJ/(mol K²) per formula unit. The bands alone give a plasma energy of E = 0.4 eV and a Fermi speed of v = 0.12 × 10⁶ m/s, in the mean over directions. With no isotropic transition, no gap, penetration depth or coherence length is given.", "With an eighth of the points on the mesh for the Fermi surface, λ comes out 37% higher. That is usually mostly the coarser mesh's own error, and no error bar. The density of states on the mesh for the Fermi surface is 109% above the converged one, so λ is probably about as much too high. The figure that is given for the states at the Fermi level is the converged one, and not the mesh's. The phonons' own mesh wasn't refined. The phonons were calculated directly at none of the wavevectors that would double the primitive cell, so an instability there could be missed. The usual correction of the interpolated phonons, from the Fermi surface's mesh, couldn't be had, so they are interpolated plainly, which can put λ a fifth or more off.", "The remaining notes are on the crystal's structure and ground state.", "The crystal lies 35 meV per atom above another structure of this formula, a measured one (COD 9014175) in space group P4_2/mnm.", "The ground state's bands, in r²SCAN, touch or overlap only slightly, and that functional can close a real gap."], "on_the_method": {"known_error": "In our tests on 39 superconductors it gave 0.3 to 5.5 times the measured transition temperature, and typically 1.3 times, on 20 its λ was typically 1.5 times the value inferred from experiment, and a few metals that hardly superconduct, or don't, got transitions of up to 12 K. Those runs had passed the checks that this one failed."}}, "run_times": {"this_property": ["r²SCAN single point, 2 runs (12 atoms): 6 s (54 k-points) and 9 s (9×9×9 k-mesh) on 4 vCPUs (AMD EPYC).", "r²SCAN relaxation (12 atoms, 250 k-points, 2 steps): 9 s on 4 vCPUs (AMD EPYC).", "r²SCAN DFPT electron–phonon coupling with its ground state, Boltzmann resistivity and Eliashberg equations (12 atoms, 6×6×6 k-mesh, 3×3×3 q-mesh, 16×16×16 fine k- and q-mesh): 54 min on 60 vCPUs (Intel Xeon).", "Together these used 54 vCPU-hours."]}}